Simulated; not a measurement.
{"subject": "A step of wet etching: the Ge–Si bond of GeH₂F–SiH₃, attacked in water by OH⁻, with 3 further water molecules", "context": "The cluster is a free molecule that stands for one site of SiGe, with no lattice to hold it. The etchant is met in TMAH, KOH and ammonia baths. Clusters and etchants are crossed systematically, so this needn't be a workable etch, and one step's rate isn't a film's etch rate.", "cluster_smiles": "[F][GeH2:1][SiH3:2]", "etchant_smiles": "[OH-:3]", "numbered_atoms": "1 is the centre, 2 leaves it, and 3 or an atom like it attacks. Protons on N, O, S and halogens are free to move, so the names are of the starting forms.", "total_charge": -1, "method": {"search": "A learned potential (OrbMol-v2), with a correction for the solvent that we fitted to DFT, searched at random for the complexes, intermediates and saddles, with protons passing directly or by way of the other molecules. It kept only paths on which the named etchant breaks the named bond, though a water may bind the centre too, and which leave the cluster's other bonds whole. So an attack by another of the molecules, on another bond or on a capping group may be faster. Most of that search ran on a quicker network that we taught to copy the potential, which then refined the lowest. All structures are closed shells, so no path by way of radicals, or of the solid's own electrons and holes, was searched.", "structures_and_vibrations": "B3LYP-D4 in PySCF, in a C-PCM continuum of water with SMD's radii (but at least 2 Å for metals), then converged the lowest candidates, followed each saddle downhill to both its ends by relaxations in short steps, and gave the vibrations, by differences of its forces. Its basis is def2-SVP on H to F, and def2-TZVP on heavier atoms without the main groups' f functions, with diffuse functions on N, chalcogens and halogens. Every structure, vibration and energy here is from DFT or beyond. ", "energies": "Final energies are single points by PySCF, in the def2-TZVPD basis with density fitting, in SMD's continuum of water at 25 °C, with SMD18's radii for Br and I and at least 2 Å for each metal. Elements past Kr have def2's scalar-relativistic core potentials, and there is no other relativity, no spin–orbit coupling and no counterpoise correction. The second continuum is C-PCM, with 1.2 times the van der Waals radii (1.32 Å for H, and at least 2.4 Å for metals) and no surface tensions. The values in a vacuum are on the same structures. There most ions with two or more negative charges don't bind their last electrons, which only the basis holds in. CCSD(T) is a composite estimate of its basis limit in a vacuum, with ωB97M-V's solvation energy added: Hartree–Fock in quadruple zeta, MP2's correlation extrapolated from triple and quadruple zeta (both by PySCF), and Psi4's DLPNO-CCSD(T) less its local MP2 in triple zeta, with its normal cut-offs, but for a tight one on pairs and looser ones on triples. The bases are jun-cc-pV(n+d)Z for H, B to F and Al to Cl, cc-pwCVnZ for the d block, and aug-cc-pwCVnZ less its highest diffuse shell for the heavier p block, with core potentials from Cu on. The d block's outer cores and the heavier p block's d shells are correlated, and other cores are frozen. On 14 small reactions of ours, the local approximation was 0.014 eV (0.6% of their mean size) from canonical CCSD(T) on average, and at most 0.04 eV (3%), and bound every complex a little too weakly.", "charges_and_bond_orders": "Charges, Wiberg's bond orders (both in intrinsic atomic orbitals) and frontier levels are ωB97M-V's in SMD. Atoms are numbered by their lines in that point's own structure, and angles are in degrees.", "free_energies": "A free energy adds to each method's energy the zero-point and thermal terms of a rigid rotor and harmonic oscillator, with Grimme's free-rotor entropy for soft modes, at 1 mol/L. Each state is the lowest arrangement that was found for it, with no symmetry number or entropy of conformers, so values are for one bond. Changes of conformer and of hydrogen bonds, the moves of protons away from an intermediate's centre or within the reactants' and products' complexes, and a metal's uptake of water are all taken to be fast.", "barriers_and_rates": "The barrier is the largest rise in free energy along the path, from the separate reactants, their complex, or any intermediate that is reached before that rise's top. B3LYP-D4, with estimated thermal terms, judges which minima off the path are so reached. But where such a minimum seemed deep enough to raise the barrier, and its way in lay within about 30 kJ/mol of that top, ωB97M-V at 25 °C settles it for all methods. Every method's barrier is along the path that is lowest by ωB97M-V, which needn't be its own lowest. Rates are Eyring's, with no tunnelling or recrossing. The continuum is that of pure water at 25 °C at every temperature, which is a rough stand-in for a hot or concentrated bath, and its own entropy is counted in the energy. Bringing molecules together costs a gas's entropy here, so a barrier from the separate reactants probably grows too fast with temperature, by roughly 15 kJ/mol in 100 K, and these rates give no reliable activation energy."}, "known_errors": "These calculations missed their check against measurements, in every method. On 31 measured rates of molecules in water, ωB97M-V's barriers are 13 kJ/mol (17%) off on average, which is over a hundredfold in rate. It orders 49 of 53 clearly different pairs of molecules' rates rightly, but its differences are about as far off as the measured ones are large. Against 19 etch rates of Si, Ge and their compounds, each taken as one site's barrier, it's 27 kJ/mol (30%) off, and orders only 16 of 21 clear pairs rightly, so it doesn't predict selectivities. Its 22 activation energies are 30 kJ/mol (51%) too low on average. No molecule tested an oxidation, fluoride's attack on Si, or any bond of Si or Ge but Si–O, and nothing tested HfO₂, ZrO₂, a low-k film or any III–V compound but AlN. For bonds of Ge, ωB97M-V rightly makes SiGe slower than Si in TMAH, but with a barrier 40 kJ/mol (46%) too high. That of Ge in H₂O₂ is 57 (83%) too high, which wrongly makes it slower than Si there, though it really etches far faster. Water's own path also runs in such a bath, so a barrier above water's doesn't mean that this etchant slows the step. In our own tests, three new searches in place of the one, with an earlier and less thorough way of following them up, moved 102 barriers by 4 kJ/mol (6%) on average, 13 of them by over 10, and by at most 26. Converging and vibrating the structures again in a triple-zeta basis on every atom moved 21 smaller cases' barriers by 1.2 kJ/mol (1.4%) on average, and by at most 4. The forces leave out the grid's response. Adding it, on a finer grid, moved 34 structures' free energies by 0.3 kJ/mol on average (0.4% of a typical barrier), and by at most 3.", "separate_reactants": {"about": "The zero of every level is the cluster alone at 1 mol/L, and the etchant together with its waters at 1 mol/L, each in the continuum.", "cluster": {"centre": "Ge2", "centre's_charge": 0.73, "centre's_neighbours": [{"atoms": "Ge2–Si3", "group": "SiH₃, which leaves", "length_ang": 2.395, "bond_order": 0.97, "charge": 0.43}, {"atoms": "Ge2–F1", "group": "F", "length_ang": 1.818, "bond_order": 0.58, "charge": -0.61, "hydrogen_bonds_accepted": 0, "angle_from_the_leaving_atom": 105}, {"atoms": "Ge2–H4", "group": "H", "length_ang": 1.538, "bond_order": 0.94, "charge": -0.09, "angle_from_the_leaving_atom": 116}, {"atoms": "Ge2–H5", "group": "H", "length_ang": 1.538, "bond_order": 0.94, "charge": -0.09, "angle_from_the_leaving_atom": 116}], "highest_filled_eV": -10.237, "lowest_empty_eV": 0.957}, "etchant_with_its_waters": {"molecules": "OH⁻ + 3 H₂O", "highest_filled_eV": -9.85}}, "mechanism": "associative: the centre takes a new group, and the bond breaks afterwards", "lowest_path_found": [{"point": "the reactants' complex", "molecules": "GeSiH₅F + OH⁻ + 3 H₂O", "free_energy_at_25_C_kJ_per_mol": {"ωB97M-V": 30.5, "PBE0-D3(BJ)": 31.4, "r²SCAN-D4": 28.3, "LC-ωPBE-D3(BJ)": 33.9, "CCSD(T)": 31.1, "ωB97M-V in C-PCM": 38.4}, "energy_without_thermal_terms_by_ωB97M-V_kJ_per_mol": -24.2, "centre": "Ge2", "centre's_charge": 0.71, "centre's_neighbours": [{"atoms": "Ge2–Si3", "group": "SiH₃, which leaves", "length_ang": 2.396, "bond_order": 0.97, "charge": 0.43}, {"atoms": "Ge2–F1", "group": "F", "length_ang": 1.833, "bond_order": 0.56, "charge": -0.58, "hydrogen_bonds_accepted": 2, "angle_from_the_leaving_atom": 106}, {"atoms": "Ge2–H8", "group": "H", "length_ang": 1.537, "bond_order": 0.95, "charge": -0.08, "angle_from_the_leaving_atom": 116}, {"atoms": "Ge2–H9", "group": "H", "length_ang": 1.537, "bond_order": 0.95, "charge": -0.08, "angle_from_the_leaving_atom": 116}]}, {"point": "held point 1", "what": "No lower saddle was found for this part, in which Ge2–O7 forms. In its place this is the structure relaxed with Ge2–O7 held apart, from which DFT falls to the bonded side when it's let go.", "force_left_on_that_bond_eV_per_ang": 0.1, "free_energy_at_25_C_kJ_per_mol": {"ωB97M-V": 29.4, "PBE0-D3(BJ)": 30.9, "r²SCAN-D4": 28.2, "LC-ωPBE-D3(BJ)": 30.5, "CCSD(T)": 31.9, "ωB97M-V in C-PCM": 30.6}, "energy_without_thermal_terms_by_ωB97M-V_kJ_per_mol": -20.0, "note": "By ωB97M-V, with the thermal terms, it lies under a neighbouring minimum, and so is no barrier from that side.", "centre": "Ge2", "centre's_charge": 0.71, "centre's_neighbours": [{"atoms": "Ge2–Si3", "group": "SiH₃, which leaves", "length_ang": 2.395, "bond_order": 0.97, "charge": 0.43}, {"atoms": "Ge2–F1", "group": "F", "length_ang": 1.824, "bond_order": 0.57, "charge": -0.62, "hydrogen_bonds_accepted": 0, "angle_from_the_leaving_atom": 104}, {"atoms": "Ge2–O7", "group": "OH", "length_ang": 3.457, "bond_order": 0.03, "charge": -0.93, "hydrogen_bonds_accepted": 3, "angle_from_the_leaving_atom": 82}, {"atoms": "Ge2–H8", "group": "H", "length_ang": 1.536, "bond_order": 0.94, "charge": -0.09, "angle_from_the_leaving_atom": 118}, {"atoms": "Ge2–H9", "group": "H", "length_ang": 1.537, "bond_order": 0.94, "charge": -0.09, "angle_from_the_leaving_atom": 116}], "other_imaginary_modes_counted_as_real_per_cm": ["14i"]}, {"point": "intermediate 1", "what": "an adduct", "molecules": "GeSiH₆OF⁻ + 3 H₂O", "free_energy_at_25_C_kJ_per_mol": {"ωB97M-V": -9.7, "PBE0-D3(BJ)": -3.1, "r²SCAN-D4": -8.6, "LC-ωPBE-D3(BJ)": -4.6, "CCSD(T)": -2.3, "ωB97M-V in C-PCM": -16.4}, "energy_without_thermal_terms_by_ωB97M-V_kJ_per_mol": -78.1, "centre": "Ge2", "centre's_charge": 0.67, "centre's_neighbours": [{"atoms": "Ge2–Si3", "group": "SiH₃, which leaves", "length_ang": 2.385, "bond_order": 0.97, "charge": 0.4}, {"atoms": "Ge2–F1", "group": "F", "length_ang": 2.205, "bond_order": 0.23, "charge": -0.71, "hydrogen_bonds_accepted": 1, "angle_from_the_leaving_atom": 80}, {"atoms": "Ge2–O6", "group": "OH", "length_ang": 1.947, "bond_order": 0.54, "charge": -0.9, "hydrogen_bonds_accepted": 1, "angle_from_the_leaving_atom": 101}, {"atoms": "Ge2–H8", "group": "H", "length_ang": 1.54, "bond_order": 0.93, "charge": -0.11, "angle_from_the_leaving_atom": 118}, {"atoms": "Ge2–H9", "group": "H", "length_ang": 1.533, "bond_order": 0.94, "charge": -0.11, "angle_from_the_leaving_atom": 122}]}, {"point": "held point 2", "what": "No lower saddle was found for this part, in which Ge2–Si3 breaks. In its place this is the structure relaxed with Ge2–Si3 held apart, from which DFT falls to the bonded side when it's let go.", "force_left_on_that_bond_eV_per_ang": 0.09, "free_energy_at_25_C_kJ_per_mol": {"ωB97M-V": 83.1, "PBE0-D3(BJ)": 86.5, "r²SCAN-D4": 85.1, "LC-ωPBE-D3(BJ)": 101.7, "CCSD(T)": 90.1, "ωB97M-V in C-PCM": 75.2}, "energy_without_thermal_terms_by_ωB97M-V_kJ_per_mol": 24.1, "centre": "Ge2", "centre's_charge": 1.24, "centre's_neighbours": [{"atoms": "Ge2–Si3", "group": "SiH₃, which leaves", "length_ang": 3.907, "bond_order": 0.05, "charge": -0.31}, {"atoms": "Ge2–F1", "group": "F", "length_ang": 1.797, "bond_order": 0.59, "charge": -0.61, "hydrogen_bonds_accepted": 0, "angle_from_the_leaving_atom": 167}, {"atoms": "Ge2–O5", "group": "OH", "length_ang": 1.792, "bond_order": 0.77, "charge": -0.87, "hydrogen_bonds_accepted": 1, "angle_from_the_leaving_atom": 94}, {"atoms": "Ge2–H8", "group": "H", "length_ang": 1.528, "bond_order": 0.9, "charge": -0.11, "angle_from_the_leaving_atom": 69}, {"atoms": "Ge2–H9", "group": "H", "length_ang": 1.527, "bond_order": 0.91, "charge": -0.1, "angle_from_the_leaving_atom": 71}], "other_imaginary_modes_counted_as_real_per_cm": ["19i"]}, {"point": "intermediate 2", "what": "an intermediate with the bond broken and a new group on the centre", "molecules": "GeH₃OF + SiH₃⁻ + 3 H₂O", "free_energy_at_25_C_kJ_per_mol": {"ωB97M-V": 74.1, "PBE0-D3(BJ)": 76.1, "r²SCAN-D4": 73.8, "LC-ωPBE-D3(BJ)": 91.0, "CCSD(T)": 78.5, "ωB97M-V in C-PCM": 73.9}, "energy_without_thermal_terms_by_ωB97M-V_kJ_per_mol": 17.4, "centre": "Ge2", "centre's_charge": 1.23, "centre's_neighbours": [{"atoms": "Ge2–Si3", "group": "SiH₃, which leaves", "length_ang": 4.377, "bond_order": 0, "charge": -0.27}, {"atoms": "Ge2–F1", "group": "F", "length_ang": 1.812, "bond_order": 0.57, "charge": -0.59, "hydrogen_bonds_accepted": 1, "angle_from_the_leaving_atom": 96}, {"atoms": "Ge2–O7", "group": "OH", "length_ang": 1.783, "bond_order": 0.81, "charge": -0.84, "hydrogen_bonds_accepted": 1, "angle_from_the_leaving_atom": 43}, {"atoms": "Ge2–H8", "group": "H", "length_ang": 1.526, "bond_order": 0.92, "charge": -0.09, "angle_from_the_leaving_atom": 74}, {"atoms": "Ge2–H9", "group": "H", "length_ang": 1.523, "bond_order": 0.93, "charge": -0.08, "angle_from_the_leaving_atom": 149}]}, {"point": "held point 3", "what": "No lower saddle was found for this part, in which Ge2–O5 forms. In its place this is the structure relaxed with Ge2–O5 held apart, from which DFT falls to the bonded side when it's let go.", "force_left_on_that_bond_eV_per_ang": 0.02, "free_energy_at_25_C_kJ_per_mol": {"ωB97M-V": 79.3, "PBE0-D3(BJ)": 81.7, "r²SCAN-D4": 79.7, "LC-ωPBE-D3(BJ)": 95.0, "CCSD(T)": 85.2, "ωB97M-V in C-PCM": 74.3}, "energy_without_thermal_terms_by_ωB97M-V_kJ_per_mol": 22.4, "centre": "Ge2", "centre's_charge": 1.23, "centre's_neighbours": [{"atoms": "Ge2–Si3", "group": "SiH₃, which leaves", "length_ang": 4.346, "bond_order": 0, "charge": -0.27}, {"atoms": "Ge2–F1", "group": "F", "length_ang": 1.8, "bond_order": 0.59, "charge": -0.61, "hydrogen_bonds_accepted": 0, "angle_from_the_leaving_atom": 116}, {"atoms": "Ge2–O5", "group": "OH₂", "length_ang": 3.459, "bond_order": 0, "charge": -0.84, "hydrogen_bonds_accepted": 0, "angle_from_the_leaving_atom": 53}, {"atoms": "Ge2–O7", "group": "OH", "length_ang": 1.787, "bond_order": 0.79, "charge": -0.85, "hydrogen_bonds_accepted": 1, "angle_from_the_leaving_atom": 44}, {"atoms": "Ge2–H8", "group": "H", "length_ang": 1.526, "bond_order": 0.92, "charge": -0.1, "angle_from_the_leaving_atom": 135}, {"atoms": "Ge2–H9", "group": "H", "length_ang": 1.525, "bond_order": 0.91, "charge": -0.1, "angle_from_the_leaving_atom": 69}]}, {"point": "intermediate 3", "what": "an intermediate with the bond broken and a new group on the centre", "molecules": "GeH₅O₂F + SiH₃⁻ + 2 H₂O", "free_energy_at_25_C_kJ_per_mol": {"ωB97M-V": 77.8, "PBE0-D3(BJ)": 82.2, "r²SCAN-D4": 77.9, "LC-ωPBE-D3(BJ)": 96.1, "CCSD(T)": 90.5, "ωB97M-V in C-PCM": 67.5}, "energy_without_thermal_terms_by_ωB97M-V_kJ_per_mol": 12.9, "centre": "Ge2", "centre's_charge": 1.2, "centre's_neighbours": [{"atoms": "Ge2–Si3", "group": "SiH₃, which leaves", "length_ang": 4.47, "bond_order": 0, "charge": -0.29}, {"atoms": "Ge2–F1", "group": "F", "length_ang": 1.849, "bond_order": 0.51, "charge": -0.65, "hydrogen_bonds_accepted": 0, "angle_from_the_leaving_atom": 130}, {"atoms": "Ge2–O5", "group": "OH₂", "length_ang": 2.336, "bond_order": 0.24, "charge": -0.75, "hydrogen_bonds_accepted": 0, "angle_from_the_leaving_atom": 49}, {"atoms": "Ge2–O7", "group": "OH", "length_ang": 1.813, "bond_order": 0.73, "charge": -0.85, "hydrogen_bonds_accepted": 1, "angle_from_the_leaving_atom": 46}, {"atoms": "Ge2–H8", "group": "H", "length_ang": 1.524, "bond_order": 0.91, "charge": -0.12, "angle_from_the_leaving_atom": 124}, {"atoms": "Ge2–H9", "group": "H", "length_ang": 1.524, "bond_order": 0.91, "charge": -0.11, "angle_from_the_leaving_atom": 82}]}, {"point": "saddle 1", "what": "Between the two ends of its descents, H14 moves from O5 to Si3.", "unstable_mode_per_cm": "1043i", "that_mode_mostly_changes": ["O5–H14", "Si3–H14"], "free_energy_at_25_C_kJ_per_mol": {"ωB97M-V": 83.1, "PBE0-D3(BJ)": 85.5, "r²SCAN-D4": 74.1, "LC-ωPBE-D3(BJ)": 96.8, "CCSD(T)": 99.5, "ωB97M-V in C-PCM": 69.9}, "energy_without_thermal_terms_by_ωB97M-V_kJ_per_mol": 30.1, "centre": "Ge2", "centre's_charge": 1.2, "centre's_neighbours": [{"atoms": "Ge2–Si3", "group": "SiH₃, which leaves", "length_ang": 4.36, "bond_order": 0, "charge": -0.07}, {"atoms": "Ge2–F1", "group": "F", "length_ang": 1.932, "bond_order": 0.42, "charge": -0.7, "hydrogen_bonds_accepted": 0, "angle_from_the_leaving_atom": 138}, {"atoms": "Ge2–O5", "group": "OH₂", "length_ang": 2.018, "bond_order": 0.44, "charge": -0.78, "hydrogen_bonds_accepted": 0, "angle_from_the_leaving_atom": 40}, {"atoms": "Ge2–O7", "group": "OH", "length_ang": 1.836, "bond_order": 0.68, "charge": -0.85, "hydrogen_bonds_accepted": 1, "angle_from_the_leaving_atom": 67}, {"atoms": "Ge2–H8", "group": "H", "length_ang": 1.532, "bond_order": 0.89, "charge": -0.14, "angle_from_the_leaving_atom": 130}, {"atoms": "Ge2–H9", "group": "H", "length_ang": 1.53, "bond_order": 0.9, "charge": -0.14, "angle_from_the_leaving_atom": 73}], "other_changing_bonds": [{"atoms": "Si3–H14", "length_ang": 1.898, "bond_order": 0.49}, {"atoms": "O5–H14", "length_ang": 1.189, "bond_order": 0.44}]}, {"point": "the products' complex", "molecules": "GeH₄O₂F⁻ + SiH₄ + 2 H₂O", "free_energy_at_25_C_kJ_per_mol": {"ωB97M-V": -30.5, "PBE0-D3(BJ)": -9.4, "r²SCAN-D4": -24.1, "LC-ωPBE-D3(BJ)": -18.8, "CCSD(T)": -17.5, "ωB97M-V in C-PCM": -40.4}, "energy_without_thermal_terms_by_ωB97M-V_kJ_per_mol": -91.9, "centre": "Ge2", "centre's_charge": 1.18, "centre's_neighbours": [{"atoms": "Ge2–Si3", "group": "SiH₄, which leaves", "length_ang": 4.109, "bond_order": 0, "charge": 0.57}, {"atoms": "Ge2–F1", "group": "F", "length_ang": 1.983, "bond_order": 0.38, "charge": -0.73, "hydrogen_bonds_accepted": 0}, {"atoms": "Ge2–O4", "group": "OH", "length_ang": 1.84, "bond_order": 0.67, "charge": -0.85, "hydrogen_bonds_accepted": 1}, {"atoms": "Ge2–O7", "group": "OH", "length_ang": 1.934, "bond_order": 0.55, "charge": -0.9, "hydrogen_bonds_accepted": 1}, {"atoms": "Ge2–H8", "group": "H", "length_ang": 1.535, "bond_order": 0.89, "charge": -0.14}, {"atoms": "Ge2–H9", "group": "H", "length_ang": 1.537, "bond_order": 0.88, "charge": -0.15}]}], "barrier": {"at_25_C_kJ_per_mol": {"ωB97M-V": 92.9, "PBE0-D3(BJ)": 89.6, "r²SCAN-D4": 93.7, "LC-ωPBE-D3(BJ)": 106.3, "CCSD(T)": 101.9, "ωB97M-V in C-PCM": 91.7}, "range_over_the_methods_kJ_per_mol": 16.7, "that_range_as_percent_of_ωB97M-V's_barrier": 18, "by_ωB97M-V_it_runs": "from intermediate 1 to saddle 1", "its_parts_by_ωB97M-V_kJ_per_mol": {"energy_in_a_vacuum": 86.0, "the_continuum": 22.2, "zero_point_energy": -15.6, "thermal_enthalpy": -1.6, "minus_T_times_entropy": 1.8}, "the_same_rise_by_the_structures'_B3LYP-D4_kJ_per_mol": 100.9}, "rates": [{"celsius": 25, "barrier_by_ωB97M-V_kJ_per_mol": 92.9, "log10_of_the_rate_per_second_with_1_mol_per_L_of_etchant": {"ωB97M-V": -3.5, "PBE0-D3(BJ)": -2.9, "r²SCAN-D4": -3.6, "LC-ωPBE-D3(BJ)": -5.8, "CCSD(T)": -5.1, "ωB97M-V in C-PCM": -3.3}, "log10_of_the_dilute_rate_constant_from_the_separate_reactants_by_ωB97M-V_L_per_mol_s": -1.8}, {"celsius": 80, "barrier_by_ωB97M-V_kJ_per_mol": 93.3, "log10_of_the_rate_per_second_with_1_mol_per_L_of_etchant": {"ωB97M-V": -0.9, "PBE0-D3(BJ)": -1.3, "r²SCAN-D4": -1.1, "LC-ωPBE-D3(BJ)": -3.6, "CCSD(T)": -3.3, "ωB97M-V in C-PCM": -0.7}}], "net_reaction": {"about": "That bond's reaction with the neutral reagent, between separate molecules in the continuum with no explicit water, each at 1 mol/L but for water, which is pure. Against eight measured equilibria, ωB97M-V's net reactions are 28 kJ/mol (109%) too favourable for the four in which HF replaces a borate's OH, and 6 (47%) off on average for the rest.", "smiles": "O + [F][GeH2][SiH3] >> [OH][GeH2][F] + [SiH4]", "free_energy_at_25_C_kJ_per_mol": {"ωB97M-V": -36.2, "PBE0-D3(BJ)": -22.0, "r²SCAN-D4": -33.3, "LC-ωPBE-D3(BJ)": -28.7, "CCSD(T)": -31.4, "ωB97M-V in C-PCM": -35.1}, "energy_without_thermal_terms_by_ωB97M-V_kJ_per_mol": -20.6}, "other_saddles_or_held_points": {"about": "These are the structures' own B3LYP-D4 energies, with no thermal terms, above the reactants' complex. None is on the paths above.", "list": [{"between": ["the products' complex", "intermediate 2"], "is_a_saddle": true, "energy_kJ_per_mol": 94.2, "changing_bonds_ang": ["Si–H 1.80", "O–H 1.05", "O–H 1.49", "O–H 1.31"]}, {"between": ["intermediate 3", "intermediate 1"], "is_a_saddle": true, "energy_kJ_per_mol": 100.0, "changing_bonds_ang": ["Ge–Si 2.98", "Ge–O 2.40"]}]}, "starts_in_the_search": 8070, "series": ["Ge–SiH₃, with H or F on the centre, in which what changes is the number of F groups on the centre", "GeH₂F–SiH₃ with each etchant"], "structures_ang": {"the separate cluster": ["F 1.905 1.291 0.300", "Ge 0.145 0.964 0.619", "Si -0.327 -1.035 -0.613", "H 0.090 0.849 2.152", "H -0.542 2.247 0.121", "H -0.121 -0.777 -2.059", "H 0.587 -2.111 -0.156", "H -1.736 -1.428 -0.363"], "the reactants' complex": ["F -1.960 -0.794 1.086", "Ge -0.937 -1.865 2.166", "Si 1.331 -1.489 1.491", "O -1.019 -0.676 -1.677", "O 0.649 1.313 -1.253", "O 0.763 2.898 -3.307", "O -0.847 1.898 0.828", "H -1.515 -3.258 1.872", "H -1.324 -1.365 3.567", "H 2.188 -2.352 2.343", "H 1.493 -1.864 0.067", "H 1.681 -0.065 1.698", "H -1.434 -0.796 -0.808", "H 1.525 0.997 -0.991", "H -0.349 0.069 -1.526", "H 0.736 2.260 -2.511", "H 0.583 2.342 -4.079", "H -1.318 1.064 0.993", "H -0.243 1.685 0.044"], "held point 1": ["F 3.302 -1.944 -1.320", "Ge 1.910 -0.953 -0.679", "Si 1.028 0.108 -2.637", "O -2.741 1.764 2.087", "O -1.813 -0.997 -0.719", "O 0.651 -0.225 2.862", "O -0.681 0.754 0.844", "H 1.042 -2.021 0.003", "H 2.604 -0.031 0.336", "H 0.258 -0.874 -3.438", "H 0.165 1.250 -2.255", "H 2.177 0.602 -3.438", "H -1.944 1.389 1.580", "H -1.343 -0.313 -0.129", "H -1.235 -1.773 -0.702", "H 0.173 0.088 3.644", "H 0.150 0.177 2.073", "H -3.507 1.562 1.530", "H -0.197 1.438 0.359"], "intermediate 1": ["F 1.141 -2.215 0.661", "Ge -0.017 -1.208 -0.922", "Si -1.539 -0.981 0.900", "O -0.806 2.259 -1.175", "O 2.183 -0.193 1.877", "O -0.934 -0.172 -2.291", "O 0.913 2.202 1.076", "H 0.026 -2.561 -1.657", "H 1.242 -0.342 -1.048", "H -1.973 -2.328 1.360", "H -2.760 -0.223 0.511", "H -0.912 -0.279 2.048", "H -0.417 2.866 -1.821", "H 1.813 -1.002 1.416", "H 3.113 -0.155 1.611", "H -0.893 1.387 -1.656", "H -1.845 -0.477 -2.425", "H 0.352 2.101 0.276", "H 1.310 1.321 1.258"], "held point 2": ["F 0.217 -2.119 3.208", "Ge 0.399 -0.683 2.144", "Si 0.519 2.871 0.526", "O -1.550 -2.323 -0.769", "O 0.690 -1.535 0.595", "O 1.351 0.179 -1.357", "O -0.925 -0.582 -2.814", "H -0.968 -0.003 2.196", "H 1.642 0.043 2.655", "H -0.767 3.619 0.172", "H 1.447 4.086 0.490", "H 0.303 2.859 2.039", "H -0.750 -2.125 -0.220", "H 1.015 -0.918 -0.125", "H -1.464 -3.257 -1.014", "H 1.113 0.999 -0.831", "H 0.566 0.009 -1.929", "H -1.609 0.104 -2.840", "H -1.231 -1.223 -2.125"], "intermediate 2": ["F 1.359 -2.178 0.249", "Ge 2.354 -0.664 0.263", "Si -0.420 1.734 -2.127", "O -0.544 0.446 2.709", "O -1.116 -1.478 -0.996", "O -2.582 -0.955 1.361", "O 1.161 0.627 0.563", "H 2.951 -0.601 -1.140", "H 3.240 -0.793 1.496", "H -0.738 3.179 -1.763", "H 0.541 2.015 -3.276", "H -1.663 1.458 -2.964", "H -0.108 -0.111 3.371", "H -0.839 -0.561 -1.235", "H -0.307 -1.865 -0.611", "H -1.905 -0.470 1.883", "H 0.104 0.508 1.965", "H -2.119 -1.163 0.519", "H 0.630 0.870 -0.267"], "held point 3": ["F -2.657 1.263 -2.528", "Ge -1.032 0.742 -1.956", "Si -0.972 -2.551 0.880", "O 0.037 2.307 1.375", "O 1.752 -0.929 -0.762", "O 2.430 1.578 0.260", "O -1.290 0.544 -0.198", "H -0.140 1.953 -2.213", "H -0.777 -0.584 -2.664", "H -0.294 -3.770 0.267", "H -0.587 -2.815 2.332", "H -2.385 -3.119 0.938", "H -0.496 1.655 0.852", "H 0.933 -1.212 -0.305", "H 1.970 -0.052 -0.370", "H 3.106 1.500 0.950", "H -0.060 2.029 2.299", "H -1.153 -0.418 0.110", "H 1.614 1.881 0.733"], "intermediate 3": ["F -2.268 1.560 -2.523", "Ge -0.809 0.582 -1.945", "Si -0.518 -2.559 1.221", "O -0.078 2.185 1.341", "O 1.035 -0.613 -1.151", "O 2.318 1.262 0.376", "O -1.443 0.422 -0.254", "H 0.233 1.676 -2.152", "H -0.992 -0.643 -2.833", "H 0.642 -3.022 2.097", "H -1.547 -2.402 2.337", "H -0.964 -3.936 0.740", "H -0.643 1.560 0.820", "H 0.650 -1.236 -0.475", "H 1.569 0.032 -0.616", "H 2.704 1.964 -0.170", "H -0.231 1.949 2.269", "H -1.157 -0.441 0.148", "H 1.501 1.662 0.769"], "saddle 1": ["F -2.032 1.369 -2.901", "Ge -0.692 0.313 -1.993", "Si -0.523 -2.523 1.314", "O 0.350 2.051 1.448", "O 0.648 -0.763 -0.936", "O 2.524 0.839 0.346", "O -1.313 1.006 -0.410", "H 0.440 1.071 -2.693", "H -1.333 -0.991 -2.473", "H -0.412 -1.986 2.727", "H -2.016 -2.786 1.254", "H -0.020 -3.937 1.533", "H -0.285 1.707 0.766", "H 0.207 -1.455 -0.074", "H 1.350 -0.217 -0.501", "H 1.817 1.336 0.831", "H 0.335 3.015 1.345", "H -2.044 1.611 -0.611", "H 2.998 0.341 1.029"], "the products' complex": ["F 0.068 3.018 -0.814", "Ge 0.050 1.071 -1.194", "Si -2.832 0.018 1.541", "O 0.297 0.856 0.617", "O 2.665 -0.437 1.247", "O 2.411 -2.113 -1.002", "O 0.122 -0.843 -1.455", "H 1.296 1.265 -2.069", "H -1.404 1.223 -1.669", "H -4.223 -0.334 1.929", "H -1.962 -0.090 2.737", "H -2.375 -0.924 0.492", "H 0.247 1.734 1.027", "H 1.830 0.057 1.074", "H 2.707 -1.064 0.492", "H 2.993 -1.904 -1.747", "H 1.546 -1.647 -1.207", "H -2.817 1.406 1.022", "H -0.619 -1.290 -1.018"]}, "run_times": ["search by a learned potential (OrbMol-v2) plus a model of solvation, 2 runs (11 to 19 atoms): 298 to 994 s each on 16 vCPUs (AMD EPYC).", "convergence of saddles, with the descents to their ends, by B3LYP-D4 in C-PCM water, in PySCF, 7 runs (19 atoms): 230 to 702 s each on 8 vCPUs (AMD EPYC, Intel Xeon).", "relaxation of the lowest candidates by B3LYP-D4 in C-PCM water, in PySCF, 5 runs (19 atoms): 221 to 490 s each on 8 vCPUs (AMD EPYC, Intel Xeon).", "vibrations by B3LYP-D4 in C-PCM water, in PySCF, 10 runs (19 atoms): 225 to 354 s each on 16 vCPUs (AMD EPYC, Intel Xeon).", "def2-TZVPD single points in PySCF, in four functionals in SMD water, and in ωB97M-V also in C-PCM and a vacuum, 15 runs (3 to 19 atoms): 18 to 387 s each on 4 vCPUs (AMD EPYC, Intel Xeon).", "search by a learned potential (OrbMol-v2) plus a model of solvation, 4 runs (3 to 8 atoms): 10 to 25 s each on 4 vCPUs (AMD EPYC).", "relaxation of the lowest candidates by B3LYP-D4 in C-PCM water, in PySCF, 5 runs (3 to 11 atoms): 15 to 108 s each on 4 vCPUs (AMD EPYC).", "vibrations by B3LYP-D4 in C-PCM water, in PySCF, 5 runs (3 to 11 atoms): 7 to 101 s each on 4 vCPUs (AMD EPYC, Intel Xeon)."]}